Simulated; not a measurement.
{"material": "TiGa", "structure_type": "space group P4/mmm", "space_group": "P4/mmm (123)", "method": "Plane-wave PAW DFT, on a perfect, fully ordered crystal. r²SCAN, PBEsol and RPBE each relaxed it at 0 K within its space group, and searched its primitive cell for a lower electronic or magnetic state. Each keeps its own lattice. The main method is r²SCAN, whose lattice and moments any further method takes, with no such search. Spin–orbit coupling is left out unless it's named. The linearised Boltzmann equation was solved with harmonic phonons and their couplings from density-functional perturbation theory. It leaves out thermal expansion, anharmonicity, defects, and scattering by other electrons or by spins. A mean resistivity is that of the mean conductivity. A mean free path is the Fermi surface's ρλ over the resistivity, unless it's weighted by the current.", "lab_check": "This method missed its lab check. At room temperature the main method differed from the measured phonon-limited resistivities of 10 compounds by a factor of 1.6 on average (7 too low). Studies of one compound can differ by 70%. It differed from 16 less certain values, most of which include defects' resistance, by a factor of 1.9 on average (15 too low).", "conventional_cell_by_method": {"r²SCAN": {"a_A": 2.795, "c_A": 3.9524}, "PBEsol": {"a_A": 2.7779, "c_A": 3.9163}, "RPBE": {"a_A": 2.8442, "c_A": 4.0077}}, "primitive_cell_in_r²SCAN": {"vectors_A": [[2.795, 0.0, 0.0], [0.0, 2.795, 0.0], [0.0, 0.0, 3.9524]], "fractional_sites": [["Ti", 0.0, 0.0, 0.0], ["Ga", 0.5, 0.5, 0.5]]}, "by_method": {"r²SCAN": {"resistivity_uohm_cm": {"295 K": {"along a": 11.8, "along c": 26.4, "mean": 14.4}, "373 K": {"along a": 15.3, "along c": 34.2, "mean": 18.8}, "673 K": {"along a": 28.8, "along c": 63.0, "mean": 35.2}}, "at_295_K": {"mean_free_path_nm": {"along a": 7.54, "along c": 4.77}, "current_weighted_mean_free_path_nm": {"along a": 7.94, "along c": 6.5}}, "on_the_0_K_Fermi_surface": {"electron_phonon_coupling": 0.339, "transport_coupling": {"along a": 0.322, "along c": 0.551}, "log_mean_phonon_meV": 20.7, "squared_plasma_energy_eV2": {"along a": 28.6, "along c": 19.5}}}, "PBEsol": {"resistivity_uohm_cm": {"295 K": {"along a": 12.2, "along c": 27.6, "mean": 15.0}, "373 K": {"along a": 15.9, "along c": 35.8, "mean": 19.6}, "673 K": {"along a": 29.9, "along c": 65.9, "mean": 36.6}}, "at_295_K": {"mean_free_path_nm": {"along a": 6.93, "along c": 4.4}, "current_weighted_mean_free_path_nm": {"along a": 7.37, "along c": 6.02}}, "on_the_0_K_Fermi_surface": {"electron_phonon_coupling": 0.347, "transport_coupling": {"along a": 0.327, "along c": 0.559}, "log_mean_phonon_meV": 19.9, "squared_plasma_energy_eV2": {"along a": 27.5, "along c": 19.0}}}, "RPBE": {"resistivity_uohm_cm": {"295 K": {"along a": 13.9, "along c": 31.0, "mean": 17.0}, "373 K": {"along a": 18.1, "along c": 40.0, "mean": 22.1}, "673 K": {"along a": 33.9, "along c": 73.3, "mean": 41.3}}, "at_295_K": {"mean_free_path_nm": {"along a": 6.37, "along c": 4.08}, "current_weighted_mean_free_path_nm": {"along a": 6.72, "along c": 5.47}}, "on_the_0_K_Fermi_surface": {"electron_phonon_coupling": 0.351, "transport_coupling": {"along a": 0.342, "along c": 0.562}, "log_mean_phonon_meV": 18.9, "squared_plasma_energy_eV2": {"along a": 25.7, "along c": 17.5}}}}, "mean_resistivity_at_295_K": {"range_across_methods_as_percent_of_their_mean": 17.0, "over_copper's_in_the_same_functional": {"r²SCAN": 8.69, "PBEsol": 9.27, "RPBE": 9.13}}, "convergence_in_r²SCAN_at_295_K": {"meshes": {"electrons": [20, 20, 16], "phonons": [5, 5, 4], "scattering": [20, 20, 16]}, "compared_with": {"electrons": [35, 35, 24], "phonons": [7, 7, 6], "scattering": [28, 28, 24]}, "largest_change_of_the_resistivity_along_an_axis_percent": 0.3}, "run_times": ["r²SCAN relaxation of the crystal, with a search for lower electronic states, in the DFT code (2 atoms): 79 s on 32 vCPUs (Intel Xeon).", "PBEsol relaxation of the crystal, with a search for lower electronic states, in the DFT code (2 atoms): 35 s on 32 vCPUs (AMD EPYC 9755).", "RPBE relaxation of the crystal, with a search for lower electronic states, in the DFT code (2 atoms): 148 s on 32 vCPUs (Intel Xeon).", "r²SCAN phonons and phonon-limited resistivity, in the DFT code (2 atoms): 492 s on 32 vCPUs (Intel Xeon).", "PBEsol phonons and phonon-limited resistivity, in the DFT code (2 atoms): 36 s on one H100.", "RPBE phonons and phonon-limited resistivity, in the DFT code, 2 runs (2 atoms): 38 to 60 s each on one H100.", "r²SCAN phonons and phonon-limited resistivity, in the DFT code, 2 runs (2 atoms): 48 to 134 s each on one H100.", "PBEsol phonons and phonon-limited resistivity, in the DFT code (2 atoms): 253 s on 32 vCPUs (AMD EPYC 9755)."]}